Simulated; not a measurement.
{"material": "Im-3m Cs(110) on Pm-3m LaZn(110)", "family": "joints between two conductors", "design": {"substrate": "LaZn", "film": "Cs", "fit": 1}, "method": "One abrupt interface between two stoichiometric slabs in vacuum, at 0 K, with the film strained to the substrate. Indices are on the axes of each space group's standard setting. Each crystal was relaxed beforehand in r²SCAN+rVV10 in VASP. The learned potential PET-MAD ranked its faces and endings, and with D3 chose the arrangement, and but for magnetic metals and some other magnets set the film's thinning and inner displacements and each slab's far face, which DFT holds as they are. r²SCAN+rVV10 in our DFT code (PAW, 480 eV, dipole correction) relaxed up to 6 Å on each side of the interface, and the same atoms of each slab alone, for up to three pairs of endings. The values are those of the pair with the highest work of separation less the cost of its two cuts, which is the potential's less what the bare slabs gain in DFT.", "check_against_measurements": {"summary": "The works were compared with published values for 30 pairs. The 6 pairs of solid elements, whose values rest on estimated surface energies, were 0.27 J/m² off (root mean square), but the 24 of a metal on a carbide, nitride or boride, mostly measured as liquid drops and then raised by 28% (the median by which the solid metals' calculated surface energies exceed their liquids' measured surface tensions), were 1.3 J/m² too high on average, and their differences hardly beat predicting none (1.15 against 1.26 J/m²). The work functions of 41 faces, nearly all of elements, were 0.31 eV off, and 0.11 eV too low on average. Works between other compounds, and the distance, are unchecked. About a fifth of the library was added after this comparison: most of its magnets, ordered alloys and semimetals, every crystal of over 24 atoms, and those with Pr, Nd or a noble gas.", "properties": {"work of separation": {"bar": "missed, with an error in a change of 1.18 J/m², against a bar of 0.45 and 1.44 for predicting no change", "least_change_taken_as_resolved": "1.45 J/m²"}, "contact potential": {"bar": "missed, with an error in a change of 0.41 eV, against a bar of 0.30 and 0.82 for predicting no change", "least_change_taken_as_resolved": "0.45 eV"}}}, "warnings": ["Nothing tests how far the two crystals would react in time, or whether this interface could be grown. Other faces, endings or oxygen contents can give very different values."], "caution": "Some of these results are doubtful; see the notes after them.", "substrate": {"formula": "LaZn", "space_group": "Pm-3m", "lattice_lengths_A": [3.736, 3.736, 3.736], "face": "(110)", "cells_in_the_ending": 1, "outer_planes_before_relaxing": "LaZn, LaZn at 2.6 Å", "on_the_relaxed_bare_face": "each element's outermost atom lies at a depth of 0.0 Å for La and 0.1 Å for Zn", "bare_work_function_eV": 3.14}, "film": {"formula": "Cs", "space_group": "Im-3m", "lattice_lengths_A": [6.161, 6.161, 6.161], "face": "(110)", "cells_in_the_ending": 1, "outer_planes_before_relaxing": "Cs, Cs at 4.4 Å", "note": "The lattice lengths are the unstrained crystal's, and the bare levels the strained film's.", "bare_work_function_eV": 2.1}, "fit": "3 cells of Cs(110) on 4 of LaZn(110), with [1-1-1] along [1-10], in 79.0 Å² and 49 atoms; the film is strained by −1.0% and −1.0% in the plane and +0.7% along its normal", "values": {"work_of_separation_J_per_m2": 0.57, "shortest_distance_across_A": 3.67, "contact_potential_eV": -1.03}, "standard_errors": {}, "definitions": {"work_of_separation_J_per_m2": "The energy to part the interface into two relaxed slabs, with the film still strained.", "shortest_distance_across_A": "The shortest distance between an atom of the substrate and one of the film.", "contact_potential_eV": "The film's work function less the substrate's, on the bare faces that join."}, "search": ["the learned potential PET-MAD, with D3's dispersion, relaxed 32 placings, and has a work of separation of 0.41 J/m² for this one", "LaZn ends, before relaxing and in one cell of its face, in LaZn, LaZn at 2.6 Å"], "other_endings": [], "bonding": "shortest distance across 3.67 Å (Cs–Zn, the film's atom first); contacts within 1.17 times their covalent radii and 0.7 Å of both atoms' shortest: Cs–Zn 6.3 per nm² at 3.67–4.27 Å, Cs–La 2.5 per nm² at 4.35–4.48 Å", "structure": {"cell_A": [[0.0, 5.284, 0.0], [-14.946, 0.0, 0.0], [0.0, 0.0, 35.84]], "symbols": "La Zn La Zn La Zn La Zn La Zn La Zn La Zn La Zn La Zn La Zn La Zn La Zn La Zn La Zn La Zn La Zn La Zn La Zn La Zn La Zn Cs Cs Cs Cs Cs Cs Cs Cs Cs", "substrate_atoms": 40, "positions_from_the_learned_potential_A": [[-11.21, 5.27, 6.61], [-9.34, 2.63, 6.74], [-11.21, 2.64, 9.29], [-9.34, 0.0, 9.12], [-11.21, 0.0, 11.84], [-9.34, 2.64, 11.84], [-11.22, 2.64, 14.37], [-9.34, 5.28, 14.59], [-11.23, 5.28, 17.15], [-9.35, 2.64, 16.86], [-7.47, 5.27, 6.61], [-5.6, 2.63, 6.74], [-7.47, 2.64, 9.29], [-5.6, 0.0, 9.12], [-7.47, 0.0, 11.84], [-5.6, 2.64, 11.84], [-7.46, 2.65, 14.37], [-5.62, 0.01, 14.57], [-7.48, 0.01, 17.15], [-5.65, 2.64, 16.95], [-3.74, 5.27, 6.61], [-1.86, 2.63, 6.74], [-3.73, 2.64, 9.29], [-1.86, 0.0, 9.12], [-3.74, 0.0, 11.84], [-1.87, 2.64, 11.84], [-3.73, 2.65, 14.41], [-1.89, 0.01, 14.52], [-3.74, 0.0, 17.1], [-1.89, 2.62, 17.04], [-0.0, 5.27, 6.61], [-13.07, 2.63, 6.74], [-14.94, 2.64, 9.29], [-13.07, 0.0, 9.12], [0.0, 0.0, 11.84], [-13.08, 2.64, 11.84], [-0.01, 2.64, 14.4], [-13.05, 0.0, 14.55], [-0.02, 5.25, 17.03], [-13.04, 2.62, 16.95], [-14.48, 0.77, 29.23], [-11.99, 2.54, 24.85], [-14.58, 2.38, 20.43], [-9.5, 4.3, 29.23], [-7.01, 0.78, 24.85], [-9.43, 2.73, 20.52], [-4.51, 2.54, 29.23], [-2.02, 4.3, 24.85], [-4.42, 2.63, 20.52]], "relaxed_positions_A": [[-11.21, 5.27, 6.61], [-9.34, 2.63, 6.74], [-11.21, 2.64, 9.29], [-9.34, 0.0, 9.12], [-11.21, 0.0, 11.84], [-9.34, 2.64, 11.84], [-11.22, 2.64, 14.41], [-9.34, 5.29, 14.56], [-11.22, 5.28, 17.05], [-9.34, 2.64, 16.94], [-7.47, 5.27, 6.61], [-5.6, 2.63, 6.74], [-7.47, 2.64, 9.29], [-5.6, 0.0, 9.12], [-7.47, 0.0, 11.84], [-5.6, 2.64, 11.84], [-7.47, 2.64, 14.41], [-5.62, -0.0, 14.52], [-7.46, 0.0, 17.07], [-5.61, 2.64, 16.99], [-3.74, 5.27, 6.61], [-1.86, 2.63, 6.74], [-3.73, 2.64, 9.29], [-1.86, 0.0, 9.12], [-3.74, 0.0, 11.84], [-1.87, 2.64, 11.84], [-3.73, 2.64, 14.44], [-1.87, -0.0, 14.48], [-3.72, -0.01, 16.99], [-1.87, 2.63, 17.08], [-0.0, 5.27, 6.61], [-13.07, 2.63, 6.74], [-14.94, 2.64, 9.29], [-13.07, 0.0, 9.12], [0.0, 0.0, 11.84], [-13.08, 2.64, 11.84], [-0.01, 2.64, 14.45], [-13.06, -0.0, 14.51], [-0.01, 5.27, 16.99], [-13.07, 2.64, 17.0], [-14.45, 0.79, 29.42], [-11.96, 2.55, 25.04], [-14.52, 2.52, 20.5], [-9.47, 4.31, 29.42], [-6.98, 0.79, 25.04], [-9.43, 2.76, 20.6], [-4.49, 2.55, 29.42], [-2.0, 4.31, 25.04], [-4.38, 2.62, 20.54]], "largest_force_eV_per_A": 0.039}, "notes_on_the_results": {"warnings": ["The joined cell has rearranged, moving an atom of Cs in Cs by 1.7 Å, and another search could end elsewhere."]}, "run_times": ["structure search with the learned potential PET-MAD and D3 (49 atoms): 66 s on 16 vCPUs (AMD EPYC).", "r²SCAN+rVV10 relaxation of a slab in our DFT code, 2 runs (9 to 49 atoms): 23 to 730 s each on 16 vCPUs (AMD EPYC).", "r²SCAN+rVV10 single point of a slab in our DFT code, 2 runs (9 to 49 atoms): 18 to 223 s each on 16 vCPUs (AMD EPYC, Intel Xeon).", "r²SCAN+rVV10 relaxation of a slab in our DFT code (40 atoms): 91 s on 16 vCPUs (AMD EPYC).", "r²SCAN+rVV10 single point of a slab in our DFT code (40 atoms): 31 s on 16 vCPUs (AMD EPYC)."]}